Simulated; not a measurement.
{"formula": "Hf6RhSe2", "space_group": "P-62m", "property": "electric field gradients and quadrupole couplings", "method": {"name": "r²SCAN", "program": "dft", "known_error": "In our tests on 74 crystals, 83 quadrupole couplings of various elements lay typically 10% from the measured ones, and within 25% four times in five, though small ones can be far off."}, "notes": ["The gradients are for atoms at rest. Vzz is the tensor's principal value of largest size. A coupling is the size of eQVzz/h, for the isotope's tabulated quadrupole moment Q (Stone, IAEA, INDC(NDS)-0833, 2021). A site's number counts its element's sites in the structure's order.", "Spin–orbit coupling is left out, which can move the gradients at and beside Hf. In our tests it moved some heavy elements' by next to nothing, and Bi's in Bi₂Se₃ by over half."], "caution": "Some of these results are doubtful; see the notes after them.", "structure": {"cell": {"a": 7.518, "c": 3.538}, "sites": [["Hf", "3f", 0.4119, 0, 0], ["Hf", "3g", 0.7452, 0, 0.5], ["Rh", "1a", 0, 0, 0], ["Se", "2d", "1/3", "2/3", 0.5]], "relaxed_in": "r²SCAN", "starting_structure": "a guess, made by putting other elements into a structure that a learned potential had relaxed, and scaling its cell"}, "values": {"sites": {"Hf1": {"Vzz_1e21_V_per_m2": -27.5, "asymmetry": 0.62, "Vzz_axis": "at right angles to c (towards a neighbouring Rh)", "isotope": "177Hf", "quadrupole_coupling_size_MHz": 2240, "highest_NQR_line_MHz": 461}, "Hf2": {"Vzz_1e21_V_per_m2": -21.7, "asymmetry": 0.37, "Vzz_axis": "along c", "isotope": "177Hf", "quadrupole_coupling_size_MHz": 1766, "highest_NQR_line_MHz": 373}, "Rh": {"Vzz_1e21_V_per_m2": 12.9, "asymmetry": 0.0}, "Se": {"Vzz_1e21_V_per_m2": -6.5, "asymmetry": 0.0}}}, "ground_state": {"method": "r²SCAN", "program": "dft", "energy_above_hull_meV_per_atom": 116, "magnetic_order": "none"}, "notes_on_the_results": {"notes": ["At Rh and Se, a coarser mesh of k-points may change the gradient by up to a quarter, or by 0.04 × 10²¹ V/m² where it is small."]}, "run_times": {"this_property": ["r²SCAN single point with electric field gradients (9 atoms, 2,783 k-points): 24 s on 16 vCPUs (AMD EPYC).", "r²SCAN single point with electric field gradients (9 atoms, 1,458 k-points): 1.9 min on 4 vCPUs (Intel Xeon).", "Together these used 14 vCPU-minutes."]}}